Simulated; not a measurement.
{"material": "amorphous SiO₂/largely crystalline HfO₂ with an oxide layer of 50% B and 50% Zr", "family": "dipole layers between amorphous silica and largely crystalline hafnia", "design": {"dopant": "B", "codopant": "Zr", "share": 50}, "added_cations_1e14_per_cm2": {"B": 3.63, "Zr": 3.63}, "method": "Learned potentials made this structure. NEP89 quenched the two films, and PET-MAD relaxed them, and then, with every mass set to 25 u, melted the middle of the stack at 5000 K, held it at 3200 K for 4.5 ps, cooled it to 1400 K in 9 ps and then to 100 K, and relaxed it. r²SCAN at 500 eV (PAW, Γ point, dipole correction) then relaxed it for up to 12 steps, towards 0.12 eV/Å. Atoms tagged 0 stayed where the potentials put them, and those tagged 2 moved as one body. The undoped stacks' and crystalline oxides' values were calculated beforehand in the DFT code, with the same PAW files. A threshold shift is the vacuum step of a blank, which is the same stack with a layer of HfO₂, less this stack's.", "check_against_measurements": "This method missed its check: for six elements, differences between mean shifts were 0.32 V off, where 0.25 was allowed and predicting no change gives 0.44. That supports a large change's direction, and not its size. The other quantities are unchecked. No measured shift was compared for B. No measured shift was compared for Zr.", "limits": "There is no silicon channel, gate metal or fixed charge, and the layer was put at the interface by hand. The potentials have no explicit long-range electrostatics. PET-MAD's energies favour large dipoles more than r²SCAN's do, so it probably exaggerates differences between layers. The slab's free faces can set its gap. The melt's height is fixed by an assumed volume for each oxide, which the added thickness mostly repeats.", "note": "This is one small glass. Its step scatters from glass to glass by 0.6 to 1.2 V, depending on the layer, so only the mean of many is a prediction. A state's shares are as the DFT code divides it among the atoms, and another division would give other shares.", "zero_of_the_shifts": "The blank only adds HfO₂ to HfO₂, which should shift nothing, yet its vacuum step lies 0.26 ± 0.05 V from that of the stack with no layer, for an unknown cause. So the zero of these shifts is unsure by about that much, and those from the blank were mostly more negative than the measured ones. This layer's mean shift is negative from the blank and positive from the stack with no layer, so the calculation doesn't show which way it moves a threshold.", "threshold_shift_of_all_cells_V": {"mean": -0.126, "standard_error": 0.064, "cells": 127, "mean_from_the_stack_with_no_layer": 0.138}, "r2SCAN": {"vacuum_step_hafnia_less_silica_eV": -2.439, "slab_gap_eV": 4.12, "highest_filled_state_shares": {"Si": 0.02, "O": 0.96, "Hf": 0.0, "Zr": 0.0, "B": 0.02}, "lowest_empty_state_shares": {"Si": 0.0, "O": 0.37, "Hf": 0.43, "Zr": 0.2, "B": 0.0}, "threshold_shift_V": 0.417, "largest_force_left_eV_per_angstrom": 0.038, "dopants": {"B": {"effective_coordination_number": 3.21, "oxygen_bond_angstrom": 1.397, "share_of_its_oxygens_on_Si": 0.17, "share_of_its_oxygens_on_Hf": 0.67}, "Zr": {"effective_coordination_number": 5.07, "oxygen_bond_angstrom": 2.071, "share_of_its_oxygens_on_Si": 0.2, "share_of_its_oxygens_on_Hf": 0.75}}, "Si_O_Si_bridges": 44, "oxygens_on_one_Si": 8, "O_O_bonds": 0}, "structure_from_the_learned_potentials": {"cell_angstrom": [10.5, 10.5, 29.0], "elements": "Si O Si O Si O Si Si O O O Si O Si O O O Si O O O O Si O Si O O O O Si O O O O O O Si Si Si Si Si O O O O O Si O O O O O O O O O Si O O O Si Si O O O Si O Si O O Si Si O O Hf Hf O O Hf O Hf O O O O Hf Hf O Hf O Hf O O Hf O O O O O Hf O Hf O O O O Hf O O O O Hf O O Hf O O Hf Hf O O Hf O Hf Hf O Hf O O O Hf O O O Hf O O O O O O Hf Hf O O Zr Zr O O B O O O O O B B O O O O B O O Zr Zr", "tags": "0101000011111101111111011001100100101110100001111000001000010100110100101212211221211221122211122111212111112212111122111222121212212212221212221111111111111111111111", "positions_angstrom": [[3.743, 9.258, 7.278], [5.104, 4.173, 10.447], [0.996, 9.025, 6.436], [3.754, 1.881, 10.93], [5.669, 6.847, 7.444], [3.729, 0.395, 7.491], [1.188, 6.043, 6.117], [9.689, 3.949, 5.885], [9.392, 8.963, 12.585], [3.092, 0.029, 12.54], [8.13, 7.848, 10.652], [8.75, 1.074, 9.318], [1.315, 8.28, 10.553], [1.78, 4.737, 10.7], [6.398, 7.084, 8.869], [5.583, 4.284, 12.934], [5.987, 1.457, 13.361], [5.96, 3.02, 13.893], [0.302, 4.809, 10.005], [9.222, 2.219, 10.346], [9.983, 1.303, 16.396], [1.766, 4.121, 12.204], [3.985, 4.706, 6.238], [7.335, 3.144, 11.607], [0.953, 2.881, 12.851], [5.349, 4.508, 5.312], [6.988, 3.467, 7.146], [7.182, 5.578, 10.906], [8.974, 3.046, 18.27], [10.188, 5.199, 8.551], [9.614, 4.097, 7.513], [1.223, 1.631, 11.842], [8.946, 6.193, 8.836], [3.477, 3.138, 6.477], [2.562, 6.126, 10.918], [4.702, 2.614, 8.558], [7.203, 0.385, 13.228], [8.358, 9.236, 11.371], [4.043, 3.108, 9.921], [4.295, 1.884, 7.174], [6.306, 4.364, 11.474], [2.595, 9.152, 6.128], [4.532, 5.652, 7.488], [8.241, 4.316, 5.18], [0.747, 9.041, 8.047], [2.631, 3.84, 9.655], [2.212, 7.501, 11.68], [6.965, 9.799, 12.041], [3.582, 8.27, 12.116], [8.18, 1.117, 6.142], [0.695, 7.567, 5.77], [9.844, 1.242, 8.151], [0.072, 10.287, 5.948], [0.232, 5.026, 5.299], [2.067, 0.123, 9.918], [2.716, 5.594, 5.713], [6.854, 4.629, 5.995], [5.634, 1.477, 6.361], [7.288, 1.22, 8.553], [8.554, 1.163, 12.752], [9.772, 1.103, 6.5], [8.774, 2.496, 11.87], [5.046, 8.304, 6.941], [3.22, 8.6, 8.671], [8.828, 10.202, 10.15], [7.67, 6.627, 9.769], [6.85, 6.189, 6.504], [1.799, 9.143, 9.298], [0.929, 5.877, 7.728], [10.278, 2.436, 5.701], [2.53, 0.877, 11.278], [7.044, 1.832, 7.056], [7.1, 1.515, 16.602], [2.959, 3.101, 21.807], [1.519, 0.912, 15.619], [1.71, 6.593, 23.394], [5.813, 4.847, 23.817], [6.509, 4.098, 16.938], [2.877, 10.337, 19.398], [0.564, 4.844, 23.82], [1.711, 3.095, 23.393], [1.638, 1.376, 19.938], [8.208, 3.094, 21.808], [6.64, 0.949, 20.014], [7.566, 10.14, 14.622], [9.622, 8.343, 22.289], [6.96, 3.095, 23.394], [4.777, 0.378, 18.383], [2.65, 3.277, 19.588], [0.566, 8.344, 23.814], [4.373, 8.347, 22.289], [5.488, 10.097, 22.004], [4.059, 4.822, 20.141], [5.326, 4.884, 18.407], [4.164, 1.505, 20.203], [0.566, 1.345, 23.816], [8.207, 6.598, 21.807], [9.328, 4.807, 20.178], [1.088, 3.143, 18.193], [5.435, 8.34, 18.235], [3.007, 4.848, 23.766], [7.828, 6.575, 19.754], [0.236, 6.592, 22.004], [4.107, 9.211, 14.241], [4.062, 8.555, 19.924], [1.561, 5.16, 19.565], [7.996, 9.891, 19.73], [9.344, 8.277, 20.101], [0.238, 3.095, 22.003], [2.957, 10.094, 21.806], [6.476, 6.618, 18.148], [9.623, 4.843, 22.29], [4.028, 6.555, 18.156], [6.786, 4.769, 19.86], [0.063, 1.422, 18.527], [9.244, 1.352, 20.166], [8.258, 1.349, 23.765], [1.709, 10.094, 23.391], [8.381, 10.32, 16.395], [4.566, 8.956, 16.534], [9.699, 8.745, 16.181], [9.623, 1.346, 22.29], [5.815, 1.345, 23.819], [6.959, 6.596, 23.392], [7.688, 2.904, 19.827], [3.008, 8.345, 23.764], [2.809, 6.758, 19.666], [3.007, 1.347, 23.759], [6.728, 8.332, 20.009], [8.254, 4.846, 23.762], [4.373, 4.846, 22.29], [9.161, 6.54, 18.279], [8.258, 8.346, 23.766], [8.207, 10.097, 21.808], [10.371, 4.789, 18.418], [5.487, 3.096, 22.005], [2.958, 6.596, 21.807], [5.816, 8.348, 23.816], [10.104, 6.442, 14.849], [0.234, 10.094, 22.004], [9.797, 4.622, 16.358], [4.375, 1.345, 22.288], [6.961, 10.096, 23.395], [5.486, 6.597, 22.002], [3.763, 3.371, 17.867], [10.457, 8.285, 14.079], [8.155, 3.29, 16.219], [9.534, 10.105, 18.338], [1.361, 2.446, 14.355], [5.379, 1.321, 19.385], [3.658, 0.562, 15.773], [1.632, 8.358, 19.094], [1.329, 7.384, 13.004], [9.893, 3.321, 12.684], [1.097, 9.869, 14.645], [10.395, 5.844, 15.983], [3.607, 9.347, 12.974], [7.156, 9.468, 17.781], [5.838, 2.614, 18.819], [7.486, 3.315, 14.404], [1.701, 0.289, 17.697], [4.117, 9.733, 15.513], [0.716, 6.35, 17.023], [4.878, 2.982, 15.091], [10.35, 8.152, 18.046], [5.067, 2.059, 16.793]]}, "structure_after_r2SCAN": {"cell_angstrom": [10.5, 10.5, 29.0], "elements": "Si O Si O Si O Si Si O O O Si O Si O O O Si O O O O Si O Si O O O O Si O O O O O O Si Si Si Si Si O O O O O Si O O O O O O O O O Si O O O Si Si O O O Si O Si O O Si Si O O Hf Hf O O Hf O Hf O O O O Hf Hf O Hf O Hf O O Hf O O O O O Hf O Hf O O O O Hf O O O O Hf O O Hf O O Hf Hf O O Hf O Hf Hf O Hf O O O Hf O O O Hf O O O O O O Hf Hf O O Zr Zr O O B O O O O O B B O O O O B O O Zr Zr", "tags": "0101000011111101111111011001100100101110100001111000001000010100110100101212211221211221122211122111212111112212111122111222121212212212221212221111111111111111111111", "positions_angstrom": [[3.743, 9.258, 7.278], [5.077, 4.25, 10.382], [0.996, 9.025, 6.436], [3.681, 1.968, 10.918], [5.669, 6.847, 7.444], [3.729, 0.395, 7.491], [1.188, 6.043, 6.117], [9.689, 3.949, 5.885], [9.231, 9.073, 12.62], [3.028, 0.079, 12.487], [8.139, 7.924, 10.594], [8.742, 1.119, 9.308], [1.29, 8.335, 10.566], [1.751, 4.763, 10.703], [6.398, 7.084, 8.869], [5.447, 4.384, 12.879], [5.781, 1.55, 13.162], [5.728, 3.065, 13.798], [0.276, 4.817, 10.015], [9.137, 2.312, 10.31], [9.564, 1.465, 16.395], [1.731, 4.107, 12.19], [3.985, 4.706, 6.238], [7.248, 3.248, 11.601], [0.848, 2.907, 12.808], [5.349, 4.508, 5.312], [6.988, 3.467, 7.146], [7.153, 5.68, 10.944], [8.51, 3.246, 18.292], [10.188, 5.199, 8.551], [9.614, 4.097, 7.513], [1.135, 1.642, 11.824], [8.946, 6.193, 8.836], [3.477, 3.138, 6.477], [2.483, 6.162, 10.997], [4.702, 2.614, 8.558], [7.015, 0.493, 13.117], [8.272, 9.307, 11.337], [4.017, 3.166, 9.886], [4.295, 1.884, 7.174], [6.234, 4.473, 11.446], [2.595, 9.152, 6.128], [4.532, 5.652, 7.488], [8.241, 4.316, 5.18], [0.747, 9.041, 8.047], [2.616, 3.921, 9.626], [2.102, 7.539, 11.733], [6.85, 9.874, 11.946], [3.462, 8.28, 12.23], [8.18, 1.117, 6.142], [0.695, 7.567, 5.77], [9.844, 1.242, 8.151], [0.072, 10.287, 5.948], [0.232, 5.026, 5.299], [2.053, 0.16, 9.883], [2.716, 5.594, 5.713], [6.854, 4.629, 5.995], [5.634, 1.477, 6.361], [7.288, 1.22, 8.553], [8.401, 1.254, 12.719], [9.772, 1.103, 6.5], [8.673, 2.576, 11.828], [5.046, 8.304, 6.941], [3.22, 8.6, 8.671], [8.844, 10.281, 10.184], [7.679, 6.663, 9.761], [6.85, 6.189, 6.504], [1.8, 9.163, 9.292], [0.929, 5.877, 7.728], [10.278, 2.436, 5.701], [2.471, 0.938, 11.24], [7.044, 1.832, 7.056], [6.68, 1.662, 16.661], [2.424, 3.324, 21.81], [1.14, 1.028, 15.649], [1.176, 6.816, 23.396], [5.279, 5.07, 23.82], [6.011, 4.255, 16.89], [2.414, 10.538, 19.405], [0.029, 5.067, 23.823], [1.176, 3.318, 23.396], [1.157, 1.567, 19.952], [7.674, 3.318, 21.811], [6.15, 1.16, 20.041], [7.253, 10.315, 14.571], [9.088, 8.566, 22.292], [6.426, 3.319, 23.397], [4.331, 0.583, 18.403], [2.189, 3.473, 19.568], [0.031, 8.567, 23.817], [3.838, 8.57, 22.292], [4.953, 10.32, 22.007], [3.569, 5.022, 20.13], [4.854, 5.07, 18.383], [3.676, 1.736, 20.195], [0.031, 1.569, 23.819], [7.673, 6.821, 21.81], [8.819, 5.028, 20.185], [0.611, 3.346, 18.224], [4.978, 8.514, 18.266], [2.472, 5.072, 23.769], [7.341, 6.776, 19.748], [-0.298, 6.815, 22.007], [3.882, 9.341, 14.312], [3.568, 8.749, 19.957], [1.078, 5.37, 19.575], [7.506, 10.099, 19.717], [8.839, 8.494, 20.112], [-0.296, 3.319, 22.006], [2.422, 10.318, 21.809], [6.019, 6.799, 18.138], [9.088, 5.066, 22.293], [3.568, 6.748, 18.172], [6.295, 4.966, 19.844], [-0.398, 1.615, 18.538], [8.751, 1.562, 20.167], [7.723, 1.572, 23.768], [1.175, 10.317, 23.394], [7.975, 10.484, 16.371], [4.061, 9.122, 16.621], [9.334, 8.931, 16.177], [9.089, 1.569, 22.293], [5.28, 1.568, 23.822], [6.424, 6.819, 23.395], [7.2, 3.102, 19.829], [2.473, 8.569, 23.767], [2.332, 6.957, 19.663], [2.472, 1.57, 23.762], [6.235, 8.541, 20.017], [7.72, 5.07, 23.765], [3.838, 5.07, 22.293], [8.684, 6.746, 18.284], [7.724, 8.569, 23.769], [7.672, 10.32, 21.811], [9.899, 4.995, 18.446], [4.952, 3.319, 22.008], [2.423, 6.819, 21.81], [5.281, 8.571, 23.819], [9.752, 6.561, 14.835], [-0.3, 10.318, 22.007], [9.336, 4.803, 16.387], [3.84, 1.569, 22.291], [6.426, 10.319, 23.398], [4.952, 6.821, 22.005], [3.295, 3.554, 17.829], [10.271, 8.363, 14.086], [7.716, 3.456, 16.254], [9.074, 10.309, 18.347], [1.147, 2.513, 14.348], [4.903, 1.532, 19.39], [3.268, 0.72, 15.783], [1.155, 8.551, 19.092], [1.15, 7.459, 13.024], [9.804, 3.383, 12.632], [0.882, 9.941, 14.705], [9.972, 5.998, 16.003], [3.463, 9.412, 13.008], [6.728, 9.611, 17.764], [5.368, 2.819, 18.817], [7.228, 3.323, 14.406], [1.276, 0.483, 17.721], [3.73, 9.892, 15.552], [0.258, 6.524, 17.057], [4.619, 2.982, 14.97], [9.888, 8.349, 18.049], [4.65, 2.234, 16.768]]}, "run_times": ["melt and quench of 2 cells with the learned potential PET-MAD, 64 runs (166 atoms): 2,030 to 6,661 s each on 4 vCPUs (AMD EPYC, Intel Xeon).", "r²SCAN relaxation, 127 runs (166 atoms): 93 to 760 s each on 16 vCPUs (AMD EPYC, Intel Xeon).", "HSE06 single point, 4 runs (166 atoms): 392 to 608 s each on 16 vCPUs (AMD EPYC)."]}